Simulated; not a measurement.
{"material": "amorphous As₃₆Ga₁₉Se₄₅", "family": "infrared chalcogenide glasses", "design": {"base": "Se", "second": "As", "second_percent": 36, "third": "Ga", "third_percent": 19, "fourth": null, "fourth_percent": 0}, "nominal_atomic_percent": {"As": 36.0, "Ga": 19.0, "Se": 45.0}, "method": "One cell of this glass, which learned potentials quenched from the melt and DFT then relaxed. One cell's values scatter about the glass's. The melts were cooled under a load, which was chosen to bring six trial glasses near their measured densities. So fast a quench leaves more disorder than a real glass has, and the composition may really crystallise or unmix. VASP then calculated the cells in r²SCAN+rVV10 at one k-point, without spin. A learned potential proposes how the ions follow a strain or a field, and directions in which it slides are pinned. That can leave one cell's modulus a fifth too high. The moduli are Voigt's averages, an upper bound. Neighbours are counted within 0.4 Å of the sum of their covalent radii but not across four-membered rings, and their means are over the atoms. The mean bond length averages each kind of bond's median. The formation energy is from the elements' crystals and molecules, with no correction. The electrons' responses are plain r²SCAN's. The spectrum is of independent electrons on a finer mesh, with the empty bands raised by HSE06's shift. Tauc's line is fitted where α is 100,000 to 400,000 per cm. The index is at 1550 nm, from that spectrum alone. The index leaves out the defects' absorption, below the Tauc gap or under 0.25 eV in r²SCAN. A nearly gapless cell's index can be a fifth from the others'.", "check_against_measurements": {"summary": "Against measurements on chalcogenide films and glasses, this method's mean error, and its root-mean-square error in a change, were: density 3% low and 4% (32 cases, and 1 with no value); Young's modulus 14% low and 20% (32 cases); index 7% high and 11% (18 cases); dielectric constant κ 4% high and 24% (8 cases, and 2 with no value); Tauc gap 22% low and 29% (27 cases). Over amorphous materials of all sorts, they were 1% high and 2% for 50 bond lengths, and 1% high and 13% for 53 coordination numbers. Between like materials the Tauc gap did no better than predicting no change. There were too few cases to judge dielectric constant κ. No formation energy or thermal conductivity was compared.", "properties": {"density": {"bar": "met", "least_change_taken_as_resolved": "10%"}, "Young's modulus": {"bar": "missed, with an error in a change of 20%, against a bar of 13% and 44% for predicting no change", "least_change_taken_as_resolved": "22%"}, "refractive index": {"bar": "missed, with an error in a change of 11%, against a bar of 3.5% and 22% for predicting no change", "least_change_taken_as_resolved": "13%"}, "mean bond length": {"bar": "missed, with an error in a change of 2.7% among films, against a bar of 2% and 22% for predicting no change", "least_change_taken_as_resolved": "4%"}, "mean coordination number": {"bar": "missed, with an error in a change of 13% (15% among films), against a bar of 10% and 69% for predicting no change", "least_change_taken_as_resolved": "17%"}}, "failed": {"Tauc gap, between like materials": "an error in a change of 29%, against a bar of 9% and 24% for predicting no change"}}, "atoms_in_the_cell": {"As": 37, "Ga": 19, "Se": 46}, "density_g_per_cm3": 4.791, "youngs_modulus_gpa": 31.784, "mean_coordination": 2.941, "mean_bond_length_angstrom": 2.452, "formation_energy_ev_per_atom": -0.254, "static_dielectric_constant": 14.328, "refractive_index": 3.115, "tauc_gap_ev": 1.141, "bulk_modulus_gpa": 23.983, "shear_modulus_gpa": 12.424, "electronic_dielectric_constant": 9.141, "hse06_gap_between_levels_at_gamma_ev": 1.176, "failures": [], "structure_from_the_learned_potential": {"cubic_cell_side_angstrom": 13.865, "positions_angstrom": {"As": [[0.172, 11.485, 7.748], [4.072, 1.5, 1.368], [2.66, 2.242, 7.456], [8.998, 4.75, 12.305], [12.108, 2.99, 3.224], [1.22, 13.3, 6.41], [0.322, 4.219, 2.458], [2.714, 8.922, 9.256], [1.86, 9.953, 1.329], [1.998, 10.867, 3.647], [11.802, 13.364, 0.909], [11.954, 3.664, 0.11], [1.532, 13.241, 10.016], [0.744, 2.189, 11.781], [2.553, 10.737, 7.683], [9.538, 11.188, 9.67], [4.207, 12.016, 3.228], [2.667, 0.633, 11.812], [11.362, 4.316, 11.668], [12.89, 8.229, 7.154], [0.05, 5.18, 0.199], [3.378, 0.481, 3.631], [10.639, 4.916, 4.005], [1.329, 7.273, 7.999], [4.061, 8.815, 1.591], [0.295, 6.287, 10.052], [1.178, 2.098, 1.483], [11.39, 9.76, 13.284], [1.099, 13.858, 2.795], [13.218, 1.584, 13.783], [11.548, 10.397, 10.895], [13.352, 0.043, 4.725], [3.596, 12.657, 8.861], [0.72, 0.963, 8.313], [13.524, 4.104, 8.982], [11.375, 8.04, 10.253], [1.937, 3.868, 13.104]], "Ga": [[3.413, 11.113, 12.385], [9.419, 4.153, 7.985], [8.472, 8.117, 8.315], [9.177, 9.909, 2.206], [6.718, 13.019, 5.671], [7.394, 6.459, 3.354], [9.314, 6.518, 0.159], [3.472, 7.274, 12.09], [6.577, 1.87, 12.862], [11.213, 8.195, 3.588], [1.124, 7.429, 3.744], [5.282, 4.913, 0.557], [7.753, 2.633, 5.024], [9.212, 0.069, 7.312], [9.469, 1.135, 11.994], [8.737, 13.121, 3.315], [5.16, 7.915, 9.223], [6.197, 2.406, 8.272], [6.113, 5.779, 6.522]], "Se": [[5.375, 6.686, 4.467], [6.845, 0.764, 3.839], [12.871, 6.998, 5.025], [5.686, 7.681, 11.501], [5.756, 3.353, 6.067], [8.8, 2.768, 13.762], [0.286, 8.236, 1.669], [1.987, 12.784, 13.387], [6.49, 9.336, 7.928], [1.33, 4.268, 7.24], [11.411, 10.433, 2.887], [5.86, 0.214, 0.544], [9.067, 7.435, 10.559], [13.224, 2.404, 5.257], [4.537, 5.879, 8.239], [11.157, 2.169, 10.655], [4.051, 2.391, 9.388], [10.743, 13.186, 8.962], [9.067, 12.213, 5.557], [6.859, 0.017, 7.939], [9.108, 8.986, 13.746], [10.187, 9.747, 7.827], [3.343, 6.592, 0.529], [2.384, 5.333, 10.942], [6.966, 6.712, 1.004], [12.212, 7.619, 12.541], [4.976, 3.497, 2.447], [11.137, 6.268, 1.99], [4.876, 11.67, 10.596], [10.404, 0.745, 2.446], [13.298, 10.213, 5.893], [11.641, 5.169, 7.877], [9.744, 2.267, 6.315], [7.751, 3.664, 9.548], [8.808, 8.32, 4.095], [2.037, 5.177, 3.727], [2.734, 8.836, 4.74], [7.602, 11.589, 1.974], [10.336, 12.938, 13.019], [1.918, 9.19, 11.565], [5.067, 10.202, 0.018], [8.466, 4.155, 3.211], [5.39, 3.86, 12.308], [7.397, 0.37, 11.202], [5.045, 11.404, 5.38], [8.542, 6.158, 6.743]]}}, "structure_relaxed_by_dft": {"cubic_cell_side_angstrom": 13.889, "positions_angstrom": {"As": [[0.03, 11.487, 7.735], [4.012, 1.837, 1.922], [2.682, 2.256, 7.373], [8.965, 4.777, 12.363], [12.282, 3.006, 3.175], [1.125, 13.241, 6.334], [0.544, 4.132, 2.425], [2.659, 8.957, 9.226], [1.865, 10.015, 1.362], [2.013, 10.898, 3.693], [11.724, 13.349, 0.737], [11.954, 3.667, 0.174], [1.439, 13.27, 9.887], [0.46, 2.114, 11.717], [2.424, 10.762, 7.632], [9.585, 11.21, 9.718], [4.245, 12.113, 3.306], [2.473, 0.6, 11.769], [11.328, 4.276, 11.724], [12.883, 8.133, 7.161], [0.053, 5.17, 0.195], [3.342, 0.496, 3.975], [10.787, 4.903, 4.028], [1.344, 7.23, 8.003], [4.086, 8.914, 1.592], [0.326, 6.26, 10.069], [1.352, 1.995, 1.332], [11.517, 9.754, 13.271], [1.235, 13.826, 2.774], [13.145, 1.541, 13.819], [11.646, 10.437, 10.887], [13.332, 13.873, 4.573], [3.547, 12.681, 8.784], [0.694, 1.006, 8.161], [13.556, 4.07, 9.022], [11.432, 8.075, 10.205], [1.824, 3.812, 12.959]], "Ga": [[3.301, 11.057, 12.329], [9.447, 4.118, 7.999], [8.507, 8.115, 8.351], [9.237, 9.959, 2.224], [6.814, 13.0, 5.665], [7.514, 6.507, 3.453], [9.324, 6.536, 0.218], [3.464, 7.258, 12.121], [6.405, 2.022, 12.989], [11.359, 8.241, 3.558], [1.224, 7.388, 3.735], [5.334, 5.087, 0.619], [7.835, 2.638, 5.028], [9.263, 0.074, 7.332], [9.265, 1.133, 12.077], [8.851, 13.167, 3.293], [5.121, 7.97, 9.205], [6.227, 2.373, 8.303], [6.158, 5.771, 6.587]], "Se": [[5.49, 6.801, 4.564], [6.932, 0.754, 3.837], [12.972, 6.942, 4.989], [5.644, 7.804, 11.498], [5.828, 3.342, 6.101], [8.698, 2.791, 13.848], [0.343, 8.224, 1.679], [1.707, 12.672, 13.172], [6.535, 9.342, 7.925], [1.283, 4.252, 7.231], [11.501, 10.484, 2.828], [5.279, 0.436, 0.52], [9.125, 7.451, 10.592], [13.38, 2.301, 5.212], [4.565, 5.866, 8.295], [11.051, 2.099, 10.774], [4.04, 2.262, 9.346], [10.784, 13.204, 9.002], [9.184, 12.242, 5.544], [6.904, 13.868, 7.942], [9.213, 9.008, 13.787], [10.234, 9.774, 7.865], [3.344, 6.636, 0.562], [2.418, 5.257, 10.93], [7.014, 6.849, 1.102], [12.286, 7.624, 12.494], [5.317, 3.722, 2.615], [11.229, 6.277, 2.005], [4.758, 11.615, 10.533], [10.444, 0.802, 2.333], [13.319, 10.114, 5.878], [11.657, 5.148, 7.972], [9.839, 2.26, 6.321], [7.838, 3.539, 9.6], [8.955, 8.37, 4.133], [2.22, 5.165, 3.727], [2.828, 8.837, 4.709], [7.636, 11.64, 1.995], [10.073, 12.906, 13.054], [1.848, 9.105, 11.59], [5.023, 10.342, 13.882], [8.561, 4.184, 3.237], [5.428, 4.105, 12.371], [7.117, 0.428, 11.37], [5.125, 11.372, 5.406], [8.595, 6.133, 6.79]]}}, "run_times": ["melt and quench on a learned NEP in LAMMPS, and an anneal on PET-MAD-S 1.6, 6 runs (98 to 102 atoms): 1,170 to 1,268 s each on 4 vCPUs (AMD EPYC).", "r²SCAN+rVV10 relaxation in VASP, 6 runs (98 to 102 atoms): 282 to 856 s each on 16 vCPUs (AMD EPYC, Intel Xeon).", "r²SCAN response to a field in VASP, 3 runs (98 to 102 atoms): 934 to 2,767 s each on 16 vCPUs (AMD EPYC, Intel Xeon).", "r²SCAN+rVV10 force constants in VASP, 2 runs (98 to 102 atoms): 391 to 683 s each on 16 vCPUs (AMD EPYC, Intel Xeon).", "r²SCAN+rVV10 elastic constants in VASP, 6 runs (98 to 102 atoms): 539 to 899 s each on 16 vCPUs (Intel Xeon).", "HSE06 levels in VASP, 4 runs (98 to 102 atoms): 136 to 1,014 s each on 16 vCPUs (AMD EPYC, Intel Xeon).", "r²SCAN optical spectrum in VASP, 4 runs (98 to 102 atoms): 361 to 623 s each on 16 vCPUs (AMD EPYC, Intel Xeon).", "r²SCAN response to a field in VASP, with no result: 90 s on 16 vCPUs (Intel Xeon)."]}